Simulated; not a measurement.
{"material": "amorphous Hf₀.₆Si₀.₄O₂ on 4H-SiC", "family": "amorphous insulators on GaN and silicon carbide", "design": {"channel": "4H-SiC", "host": "Hf", "guest": "Si", "share": 0.4, "nitrogen": 0}, "what": "one periodic stack of amorphous Hf₀.₆Si₀.₄O₂ and 4H-SiC(0001), with two interfaces", "formula": "Hf20C120H24O78Si133", "method": "Quenched from the melt with the learned potential PET-MAD, and partly relaxed in r²SCAN with the channel's inner planes held. The barriers use this stack's line-up, HSE06 edges for the channel, and dielectric-dependent PBE0 edges for the vibrating glass. The channel is two mirrored halves, whose backs are capped with hydrogen and face each other across a gap.", "check_against_measurements": {"summary": "Barriers for holes were compared with 18 photoemission values from three groups, mostly of simple oxides on GaN. A change of insulator within one group's values was 0.63 eV off, against 1.03 eV for predicting no change, but among the metal oxides alone it was hardly better than predicting no change. Barriers for electrons failed the same check (1.6 eV off, no better than no change), and oxynitrides, the interface's own dipole and the other properties are unchecked.", "properties": {"barrier for holes": {"bar": "missed, with an error in a change of 0.63 eV, where 0.5 was allowed and predicting no change gives 1.03", "least_change_taken_as_resolved": "0.65 eV"}}, "failed": {"barrier for electrons": "an error in a change of 1.63 eV, against a bar of 0.50 and 1.60 for predicting no change"}}, "caveats": ["The hybrid's gaps of these glasses can miss those of real films by about 2 eV either way. Silica's is 9.9 eV against a measured 8.9 (Afanas'ev and Stesmans, 2000), and MgO's barriers on GaN are 2.3 eV for holes and 0.1 for electrons, against a measured 1.2 and 2.8 (Supardan and colleagues, 2019)."], "caution": "Some of these results are doubtful; see the notes after them.", "against_photoemission": "This very pair wasn't compared. In the check's HfO₂ on 4H-SiC, the insulator's conduction edge over the channel's valence edge is 0.23 eV above one group's measured value, and the barrier for holes is 0.57 eV above one group's measured value. This design may miss by another amount.", "quench_ps": 13.8, "barriers_ev": {"electrons": 2.146, "holes": 2.088}, "r2scan_gap_at_one_k_point_ev": 2.848, "largest_force_left_ev_angstrom": 0.107, "structure_from_learned_potential": {"lattice_angstrom": [[9.228, 5.328, 0.0], [-9.228, 5.328, 0.0], [0.0, 0.0, 46.586]], "sites_fractional": [["Si", 0.9971, 0.4989, 0.5863], ["Si", 0.1662, 0.8319, 0.5874], ["Si", 0.0037, 0.0052, 0.5884], ["Si", 0.1615, 0.3312, 0.5859], ["Si", 0.326, 0.6598, 0.5892], ["Si", 0.3367, 0.1666, 0.5863], ["Si", 0.5008, 0.4985, 0.5891], ["Si", 0.6652, 0.8299, 0.5896], ["Si", 0.5012, 0.9996, 0.5883], ["Si", 0.6628, 0.3337, 0.5885], ["Si", 0.8331, 0.667, 0.5885], ["Si", 0.8294, 0.1659, 0.5879], ["C", 0.1654, 0.6652, 0.5741], ["C", 0.3341, 0.9984, 0.5741], ["C", 0.1686, 0.1687, 0.5743], ["C", 0.3319, 0.4977, 0.5755], ["C", 0.4964, 0.8287, 0.5766], ["C", 0.4994, 0.3347, 0.574], ["C", 0.6653, 0.6652, 0.5749], ["C", 0.8324, 0.9988, 0.5758], ["C", 0.6643, 0.1667, 0.5744], ["C", 0.8314, 0.4999, 0.575], ["C", 1.0, 0.8355, 0.5755], ["C", 0.9968, 0.3315, 0.5736], ["Si", 0.1669, 0.6667, 0.5339], ["Si", 0.3339, 0.9998, 0.5339], ["Si", 0.1669, 0.1671, 0.5336], ["Si", 0.3334, 0.4998, 0.5343], ["Si", 0.499, 0.8322, 0.5349], ["Si", 0.5003, 0.3339, 0.5339], ["Si", 0.6664, 0.6664, 0.5345], ["Si", 0.8329, 0.9992, 0.5347], ["Si", 0.666, 0.1667, 0.5342], ["Si", 0.8326, 0.4999, 0.5342], ["Si", 0.9996, 0.8338, 0.5344], ["Si", 0.9992, 0.3328, 0.5335], ["C", 0.1667, 0.5, 0.5208], ["C", 0.3333, 0.8333, 0.5208], ["C", 0.1667, 1.0, 0.5208], ["C", 0.3333, 0.3333, 0.5208], ["C", 0.5, 0.6667, 0.5208], ["C", 0.5, 0.1667, 0.5208], ["C", 0.6667, 0.5, 0.5208], ["C", 0.8333, 0.8333, 0.5208], ["C", 0.6667, 1.0, 0.5208], ["C", 0.8333, 0.3333, 0.5208], ["C", 0.0, 0.6667, 0.5208], ["C", 0.0, 0.1667, 0.5208], ["Si", 0.1667, 0.5, 0.4802], ["Si", 0.3333, 0.8333, 0.4802], ["Si", 0.1667, 1.0, 0.4802], ["Si", 0.3333, 0.3333, 0.4802], ["Si", 0.5, 0.6667, 0.4802], ["Si", 0.5, 0.1667, 0.4802], ["Si", 0.6667, 0.5, 0.4802], ["Si", 0.8333, 0.8333, 0.4802], ["Si", 0.6667, 1.0, 0.4802], ["Si", 0.8333, 0.3333, 0.4802], ["Si", 0.0, 0.6667, 0.4802], ["Si", 0.0, 0.1667, 0.4802], ["C", 0.1667, 0.6667, 0.4666], ["C", 0.3333, 0.0, 0.4666], ["C", 0.1667, 0.1667, 0.4666], ["C", 0.3333, 0.5, 0.4666], ["C", 0.5, 0.8333, 0.4666], ["C", 0.5, 0.3333, 0.4666], ["C", 0.6667, 0.6667, 0.4666], ["C", 0.8333, 0.0, 0.4666], ["C", 0.6667, 0.1667, 0.4666], ["C", 0.8333, 0.5, 0.4666], ["C", 0.0, 0.8333, 0.4666], ["C", 0.0, 0.3333, 0.4666], ["Si", 0.1667, 0.6667, 0.4261], ["Si", 0.3333, 0.0, 0.4261], ["Si", 0.1667, 0.1667, 0.4261], ["Si", 0.3333, 0.5, 0.4261], ["Si", 0.5, 0.8333, 0.4261], ["Si", 0.5, 0.3333, 0.4261], ["Si", 0.6667, 0.6667, 0.4261], ["Si", 0.8333, 0.0, 0.4261], ["Si", 0.6667, 0.1667, 0.4261], ["Si", 0.8333, 0.5, 0.4261], ["Si", 0.0, 0.8333, 0.4261], ["Si", 0.0, 0.3333, 0.4261], ["C", 1.0, 0.5, 0.4127], ["C", 0.1667, 0.8333, 0.4127], ["C", 0.0, 0.0, 0.4127], ["C", 0.1667, 0.3333, 0.4127], ["C", 0.3333, 0.6667, 0.4127], ["C", 0.3333, 0.1667, 0.4127], ["C", 0.5, 0.5, 0.4127], ["C", 0.6667, 0.8333, 0.4127], ["C", 0.5, 1.0, 0.4127], ["C", 0.6667, 0.3333, 0.4127], ["C", 0.8333, 0.6667, 0.4127], ["C", 0.8333, 0.1667, 0.4127], ["Si", 1.0, 0.5, 0.3721], ["Si", 0.1667, 0.8333, 0.3721], ["Si", 0.0, 0.0, 0.3721], ["Si", 0.1667, 0.3333, 0.3721], ["Si", 0.3333, 0.6667, 0.3721], ["Si", 0.3333, 0.1667, 0.3721], ["Si", 0.5, 0.5, 0.3721], ["Si", 0.6667, 0.8333, 0.3721], ["Si", 0.5, 1.0, 0.3721], ["Si", 0.6667, 0.3333, 0.3721], ["Si", 0.8333, 0.6667, 0.3721], ["Si", 0.8333, 0.1667, 0.3721], ["C", 0.1667, 0.6667, 0.3585], ["C", 0.3333, 0.0, 0.3585], ["C", 0.1667, 0.1667, 0.3585], ["C", 0.3333, 0.5, 0.3585], ["C", 0.5, 0.8333, 0.3585], ["C", 0.5, 0.3333, 0.3585], ["C", 0.6667, 0.6667, 0.3585], ["C", 0.8333, 0.0, 0.3585], ["C", 0.6667, 0.1667, 0.3585], ["C", 0.8333, 0.5, 0.3585], ["C", 0.0, 0.8333, 0.3585], ["C", 0.0, 0.3333, 0.3585], ["H", 0.1667, 0.6667, 0.3356], ["H", 0.3333, 0.0, 0.3356], ["H", 0.1667, 0.1667, 0.3356], ["H", 0.3333, 0.5, 0.3356], ["H", 0.5, 0.8333, 0.3356], ["H", 0.5, 0.3333, 0.3356], ["H", 0.6667, 0.6667, 0.3356], ["H", 0.8333, 0.0, 0.3356], ["H", 0.6667, 0.1667, 0.3356], ["H", 0.8333, 0.5, 0.3356], ["H", 0.0, 0.8333, 0.3356], ["H", 0.0, 0.3333, 0.3356], ["Si", 0.9999, 0.5017, 0.0004], ["Si", 0.167, 0.8352, 0.0001], ["Si", 0.0035, 0.0034, 0.9989], ["Si", 0.1634, 0.3361, 0.9997], ["Si", 0.3348, 0.6719, 0.0007], ["Si", 0.3351, 0.1699, 0.0003], ["Si", 0.5018, 0.5054, 0.9989], ["Si", 0.6641, 0.8371, 0.0001], ["Si", 0.5014, 0.0042, 0.0014], ["Si", 0.6702, 0.3386, 0.0011], ["Si", 0.8343, 0.6788, 0.9982], ["Si", 0.8352, 0.1714, 0.0012], ["C", 0.167, 0.6688, 0.0132], ["C", 0.3344, 0.0029, 0.0137], ["C", 0.168, 0.1707, 0.0127], ["C", 0.3329, 0.5024, 0.0123], ["C", 0.5007, 0.8376, 0.0145], ["C", 0.5008, 0.3376, 0.0131], ["C", 0.6653, 0.6713, 0.0131], ["C", 0.8345, 0.0015, 0.0123], ["C", 0.6676, 0.1693, 0.0141], ["C", 0.8354, 0.5086, 0.0125], ["C", 0.0026, 0.8384, 0.0135], ["C", 0.0001, 0.3363, 0.0151], ["Si", 0.1665, 0.6668, 0.054], ["Si", 0.3334, 0.0004, 0.0542], ["Si", 0.1667, 0.1672, 0.0537], ["Si", 0.3332, 0.5002, 0.0536], ["Si", 0.5003, 0.8339, 0.0546], ["Si", 0.4999, 0.3343, 0.0539], ["Si", 0.6664, 0.6674, 0.0537], ["Si", 0.8337, 0.9998, 0.0537], ["Si", 0.6668, 0.167, 0.0545], ["Si", 0.834, 0.5022, 0.0536], ["Si", 0.0003, 0.8341, 0.0538], ["Si", 0.0001, 0.3339, 0.0546], ["C", 0.1667, 0.5, 0.0674], ["C", 0.3333, 0.8333, 0.0674], ["C", 0.1667, 1.0, 0.0674], ["C", 0.3333, 0.3333, 0.0674], ["C", 0.5, 0.6667, 0.0674], ["C", 0.5, 0.1667, 0.0674], ["C", 0.6667, 0.5, 0.0674], ["C", 0.8333, 0.8333, 0.0674], ["C", 0.6667, 1.0, 0.0674], ["C", 0.8333, 0.3333, 0.0674], ["C", 0.0, 0.6667, 0.0674], ["C", 0.0, 0.1667, 0.0674], ["Si", 0.1667, 0.5, 0.1081], ["Si", 0.3333, 0.8333, 0.1081], ["Si", 0.1667, 1.0, 0.1081], ["Si", 0.3333, 0.3333, 0.1081], ["Si", 0.5, 0.6667, 0.1081], ["Si", 0.5, 0.1667, 0.1081], ["Si", 0.6667, 0.5, 0.1081], ["Si", 0.8333, 0.8333, 0.1081], ["Si", 0.6667, 1.0, 0.1081], ["Si", 0.8333, 0.3333, 0.1081], ["Si", 0.0, 0.6667, 0.1081], ["Si", 0.0, 0.1667, 0.1081], ["C", 0.1667, 0.6667, 0.1216], ["C", 0.3333, 0.0, 0.1216], ["C", 0.1667, 0.1667, 0.1216], ["C", 0.3333, 0.5, 0.1216], ["C", 0.5, 0.8333, 0.1216], ["C", 0.5, 0.3333, 0.1216], ["C", 0.6667, 0.6667, 0.1216], ["C", 0.8333, 0.0, 0.1216], ["C", 0.6667, 0.1667, 0.1216], ["C", 0.8333, 0.5, 0.1216], ["C", 0.0, 0.8333, 0.1216], ["C", 0.0, 0.3333, 0.1216], ["Si", 0.1667, 0.6667, 0.1622], ["Si", 0.3333, 0.0, 0.1622], ["Si", 0.1667, 0.1667, 0.1622], ["Si", 0.3333, 0.5, 0.1622], ["Si", 0.5, 0.8333, 0.1622], ["Si", 0.5, 0.3333, 0.1622], ["Si", 0.6667, 0.6667, 0.1622], ["Si", 0.8333, 0.0, 0.1622], ["Si", 0.6667, 0.1667, 0.1622], ["Si", 0.8333, 0.5, 0.1622], ["Si", 0.0, 0.8333, 0.1622], ["Si", 0.0, 0.3333, 0.1622], ["C", 1.0, 0.5, 0.1755], ["C", 0.1667, 0.8333, 0.1755], ["C", 0.0, 0.0, 0.1755], ["C", 0.1667, 0.3333, 0.1755], ["C", 0.3333, 0.6667, 0.1755], ["C", 0.3333, 0.1667, 0.1755], ["C", 0.5, 0.5, 0.1755], ["C", 0.6667, 0.8333, 0.1755], ["C", 0.5, 1.0, 0.1755], ["C", 0.6667, 0.3333, 0.1755], ["C", 0.8333, 0.6667, 0.1755], ["C", 0.8333, 0.1667, 0.1755], ["Si", 1.0, 0.5, 0.2162], ["Si", 0.1667, 0.8333, 0.2162], ["Si", 0.0, 0.0, 0.2162], ["Si", 0.1667, 0.3333, 0.2162], ["Si", 0.3333, 0.6667, 0.2162], ["Si", 0.3333, 0.1667, 0.2162], ["Si", 0.5, 0.5, 0.2162], ["Si", 0.6667, 0.8333, 0.2162], ["Si", 0.5, 1.0, 0.2162], ["Si", 0.6667, 0.3333, 0.2162], ["Si", 0.8333, 0.6667, 0.2162], ["Si", 0.8333, 0.1667, 0.2162], ["C", 0.1667, 0.6667, 0.2297], ["C", 0.3333, 0.0, 0.2297], ["C", 0.1667, 0.1667, 0.2297], ["C", 0.3333, 0.5, 0.2297], ["C", 0.5, 0.8333, 0.2297], ["C", 0.5, 0.3333, 0.2297], ["C", 0.6667, 0.6667, 0.2297], ["C", 0.8333, 0.0, 0.2297], ["C", 0.6667, 0.1667, 0.2297], ["C", 0.8333, 0.5, 0.2297], ["C", 0.0, 0.8333, 0.2297], ["C", 0.0, 0.3333, 0.2297], ["H", 0.1667, 0.6667, 0.2527], ["H", 0.3333, 0.0, 0.2527], ["H", 0.1667, 0.1667, 0.2527], ["H", 0.3333, 0.5, 0.2527], ["H", 0.5, 0.8333, 0.2527], ["H", 0.5, 0.3333, 0.2527], ["H", 0.6667, 0.6667, 0.2527], ["H", 0.8333, 0.0, 0.2527], ["H", 0.6667, 0.1667, 0.2527], ["H", 0.8333, 0.5, 0.2527], ["H", 0.0, 0.8333, 0.2527], ["H", 0.0, 0.3333, 0.2527], ["Hf", 0.701, 0.1032, 0.8148], ["O", 0.252, 0.9474, 0.6833], ["O", 0.5666, 0.7004, 0.7846], ["O", 0.1771, 0.8355, 0.6221], ["O", 0.6655, 0.6734, 0.9172], ["Hf", 0.5379, 0.5003, 0.7225], ["Hf", 0.522, 0.2203, 0.9375], ["O", 0.831, 0.7131, 0.9648], ["O", 0.5039, 0.5908, 0.8347], ["O", 0.0043, 0.5682, 0.7081], ["O", 0.094, 0.5189, 0.8277], ["O", 0.9527, 0.3047, 0.863], ["Si", 0.9918, 0.3335, 0.9522], ["O", 0.429, 0.7576, 0.8529], ["O", 0.5923, 0.2989, 0.7526], ["O", 0.8309, 0.0112, 0.7187], ["Si", 0.7203, 0.7008, 0.7803], ["O", 0.9724, 0.1248, 0.6703], ["O", 0.181, 0.4229, 0.7781], ["O", 0.109, 0.4592, 0.6709], ["O", 0.1281, 0.809, 0.8064], ["O", 0.8637, 0.8556, 0.7764], ["O", 0.6488, 0.3313, 0.6232], ["O", 0.3572, 0.7002, 0.9658], ["O", 0.062, 0.7793, 0.743], ["Hf", 0.3304, 0.9929, 0.6453], ["O", 0.6851, 0.0854, 0.6848], ["O", 0.1557, 0.6144, 0.8763], ["O", 0.1376, 0.3332, 0.9646], ["O", 0.4135, 0.2986, 0.7032], ["O", 0.1952, 0.093, 0.7649], ["Hf", 0.1691, 0.9786, 0.9384], ["Si", 0.9627, 0.4226, 0.6909], ["Hf", 0.7145, 0.7032, 0.6508], ["O", 0.5989, 0.5329, 0.6778], ["Hf", 0.0622, 0.8881, 0.7758], ["O", 0.4587, 0.3459, 0.8042], ["Si", 0.5114, 0.7368, 0.8211], ["O", 0.6773, 0.1093, 0.7419], ["O", 0.6924, 0.5851, 0.7536], ["Hf", 0.2383, 0.7529, 0.8319], ["O", 0.5062, 0.0046, 0.624], ["Hf", 0.284, 0.0865, 0.7138], ["O", 0.396, 0.0307, 0.7393], ["O", 0.3363, 0.159, 0.9647], ["Hf", 0.8093, 0.1719, 0.8934], ["O", 0.644, 0.8485, 0.9637], ["O", 0.0329, 0.0422, 0.6232], ["Hf", 0.3833, 0.3832, 0.8446], ["Hf", 0.365, 0.6099, 0.7605], ["Hf", 0.3575, 0.6601, 0.8901], ["O", 0.5022, 0.9935, 0.965], ["Hf", 0.2613, 0.2811, 0.7838], ["O", 0.8068, 0.0022, 0.9089], ["Si", 0.0638, 0.6289, 0.74], ["O", 0.8309, 0.3808, 0.6695], ["O", 0.2032, 0.2604, 0.8241], ["O", 0.4825, 0.6474, 0.7242], ["O", 0.8931, 0.183, 0.7965], ["Hf", 0.9854, 0.3928, 0.7932], ["O", 0.1333, 0.3301, 0.624], ["Si", 0.1395, 0.4884, 0.6374], ["O", 0.0095, 0.4956, 0.6214], ["Si", 0.5472, 0.1277, 0.7554], ["O", 0.0015, 0.4809, 0.9656], ["Si", 0.7739, 0.1243, 0.7144], ["O", 0.1715, 0.8397, 0.965], ["O", 0.3462, 0.0605, 0.9128], ["O", 0.9664, 0.3233, 0.9187], ["O", 0.4622, 0.8318, 0.9173], ["O", 0.2265, 0.659, 0.744], ["Si", 0.9334, 0.9968, 0.6951], ["O", 0.3439, 0.1617, 0.6214], ["O", 0.5289, 0.3844, 0.919], ["O", 0.851, 0.1892, 0.9663], ["O", 0.0132, 0.0054, 0.9634], ["O", 0.3653, 0.7195, 0.8022], ["O", 0.9171, 0.2893, 0.7132], ["O", 0.7766, 0.3411, 0.8087], ["O", 0.5064, 0.4959, 0.6244], ["O", 0.7491, 0.6126, 0.8053], ["Si", 0.5269, 0.5282, 0.929], ["O", 0.8328, 0.6702, 0.6234], ["Hf", 0.8284, 0.8523, 0.9324], ["O", 0.2916, 0.6196, 0.6247], ["O", 0.4999, 0.1762, 0.6658], ["Si", 0.4915, 0.8437, 0.9511], ["O", 0.6313, 0.1744, 0.9088], ["O", 0.5057, 0.5136, 0.9641], ["O", 0.6498, 0.8996, 0.8209], ["O", 0.3907, 0.5306, 0.9146], ["O", 0.6631, 0.8172, 0.6245], ["Hf", 0.6606, 0.4134, 0.7894], ["Hf", 0.4676, 0.0981, 0.8743], ["O", 0.3867, 0.4242, 0.7537], ["O", 0.8463, 0.8423, 0.6786], ["O", 0.2472, 0.2432, 0.6605], ["Hf", 0.4633, 0.3375, 0.6569], ["O", 0.668, 0.3267, 0.9668], ["O", 0.3163, 0.9329, 0.854], ["O", 0.2487, 0.4493, 0.8663], ["O", 0.457, 0.2648, 0.8622], ["O", 0.0051, 0.8831, 0.9132], ["O", 0.8238, 0.1724, 0.6224], ["Hf", 0.6941, 0.1978, 0.6506], ["O", 0.5434, 0.0865, 0.7892], ["Si", 0.1001, 0.4537, 0.8599], ["Si", 0.0925, 0.1773, 0.6458], ["O", 0.9552, 0.5103, 0.7637], ["O", 0.0787, 0.0306, 0.7111], ["O", 0.6565, 0.1178, 0.8571]]}, "structure_after_r2scan": {"lattice_angstrom": [[9.228, 5.328, 0.0], [-9.228, 5.328, 0.0], [0.0, 0.0, 46.586]], "sites_fractional": [["Si", 0.9979, 0.4972, 0.5866], ["Si", 0.1663, 0.8299, 0.5876], ["Si", 0.0038, 0.0029, 0.5884], ["Si", 0.1618, 0.3289, 0.5857], ["Si", 0.3264, 0.658, 0.5892], ["Si", 0.3365, 0.1634, 0.5868], ["Si", 0.5011, 0.4962, 0.5893], ["Si", 0.6653, 0.8272, 0.5898], ["Si", 0.502, 0.997, 0.5882], ["Si", 0.6635, 0.3314, 0.5888], ["Si", 0.8335, 0.6651, 0.5885], ["Si", 0.8303, 0.164, 0.588], ["C", 0.1655, 0.6636, 0.5742], ["C", 0.3344, 0.9963, 0.5741], ["C", 0.1691, 0.1667, 0.5743], ["C", 0.3324, 0.4959, 0.5756], ["C", 0.4969, 0.8266, 0.5765], ["C", 0.4994, 0.3321, 0.5743], ["C", 0.6656, 0.6631, 0.5749], ["C", 0.8325, 0.9967, 0.5758], ["C", 0.665, 0.1649, 0.5745], ["C", 0.832, 0.4979, 0.5751], ["C", 0.0003, 0.8337, 0.5755], ["C", 0.9974, 0.33, 0.5736], ["Si", 0.1669, 0.6665, 0.534], ["Si", 0.334, 0.9994, 0.534], ["Si", 0.1672, 0.1669, 0.5338], ["Si", 0.3336, 0.4995, 0.5344], ["Si", 0.499, 0.8317, 0.5349], ["Si", 0.5002, 0.3335, 0.5342], ["Si", 0.6664, 0.6659, 0.5346], ["Si", 0.8328, 0.9988, 0.5348], ["Si", 0.666, 0.1664, 0.5343], ["Si", 0.8327, 0.4995, 0.5344], ["Si", 0.9996, 0.8335, 0.5345], ["Si", 0.9991, 0.3325, 0.5336], ["C", 0.1667, 0.5, 0.5208], ["C", 0.3333, 0.8333, 0.5208], ["C", 0.1667, 1.0, 0.5208], ["C", 0.3333, 0.3333, 0.5208], ["C", 0.5, 0.6667, 0.5208], ["C", 0.5, 0.1667, 0.5208], ["C", 0.6667, 0.5, 0.5208], ["C", 0.8333, 0.8333, 0.5208], ["C", 0.6667, 1.0, 0.5208], ["C", 0.8333, 0.3333, 0.5208], ["C", 0.0, 0.6667, 0.5208], ["C", 0.0, 0.1667, 0.5208], ["Si", 0.1667, 0.5, 0.4802], ["Si", 0.3333, 0.8333, 0.4802], ["Si", 0.1667, 1.0, 0.4802], ["Si", 0.3333, 0.3333, 0.4802], ["Si", 0.5, 0.6667, 0.4802], ["Si", 0.5, 0.1667, 0.4802], ["Si", 0.6667, 0.5, 0.4802], ["Si", 0.8333, 0.8333, 0.4802], ["Si", 0.6667, 1.0, 0.4802], ["Si", 0.8333, 0.3333, 0.4802], ["Si", 0.0, 0.6667, 0.4802], ["Si", 0.0, 0.1667, 0.4802], ["C", 0.1667, 0.6667, 0.4666], ["C", 0.3333, 0.0, 0.4666], ["C", 0.1667, 0.1667, 0.4666], ["C", 0.3333, 0.5, 0.4666], ["C", 0.5, 0.8333, 0.4666], ["C", 0.5, 0.3333, 0.4666], ["C", 0.6667, 0.6667, 0.4666], ["C", 0.8333, 0.0, 0.4666], ["C", 0.6667, 0.1667, 0.4666], ["C", 0.8333, 0.5, 0.4666], ["C", 0.0, 0.8333, 0.4666], ["C", 0.0, 0.3333, 0.4666], ["Si", 0.1667, 0.6667, 0.4261], ["Si", 0.3333, 0.0, 0.4261], ["Si", 0.1667, 0.1667, 0.4261], ["Si", 0.3333, 0.5, 0.4261], ["Si", 0.5, 0.8333, 0.4261], ["Si", 0.5, 0.3333, 0.4261], ["Si", 0.6667, 0.6667, 0.4261], ["Si", 0.8333, 0.0, 0.4261], ["Si", 0.6667, 0.1667, 0.4261], ["Si", 0.8333, 0.5, 0.4261], ["Si", 0.0, 0.8333, 0.4261], ["Si", 0.0, 0.3333, 0.4261], ["C", 1.0, 0.5, 0.4127], ["C", 0.1667, 0.8333, 0.4127], ["C", 0.0, 0.0, 0.4127], ["C", 0.1667, 0.3333, 0.4127], ["C", 0.3333, 0.6667, 0.4127], ["C", 0.3333, 0.1667, 0.4127], ["C", 0.5, 0.5, 0.4127], ["C", 0.6667, 0.8333, 0.4127], ["C", 0.5, 1.0, 0.4127], ["C", 0.6667, 0.3333, 0.4127], ["C", 0.8333, 0.6667, 0.4127], ["C", 0.8333, 0.1667, 0.4127], ["Si", 1.0, 0.5, 0.3721], ["Si", 0.1667, 0.8333, 0.3721], ["Si", 0.0, 0.0, 0.3721], ["Si", 0.1667, 0.3333, 0.3721], ["Si", 0.3333, 0.6667, 0.3721], ["Si", 0.3333, 0.1667, 0.3721], ["Si", 0.5, 0.5, 0.3721], ["Si", 0.6667, 0.8333, 0.3721], ["Si", 0.5, 1.0, 0.3721], ["Si", 0.6667, 0.3333, 0.3721], ["Si", 0.8333, 0.6667, 0.3721], ["Si", 0.8333, 0.1667, 0.3721], ["C", 0.1667, 0.6667, 0.3585], ["C", 0.3333, 0.0, 0.3585], ["C", 0.1667, 0.1667, 0.3585], ["C", 0.3333, 0.5, 0.3585], ["C", 0.5, 0.8333, 0.3585], ["C", 0.5, 0.3333, 0.3585], ["C", 0.6667, 0.6667, 0.3585], ["C", 0.8333, 0.0, 0.3585], ["C", 0.6667, 0.1667, 0.3585], ["C", 0.8333, 0.5, 0.3585], ["C", 0.0, 0.8333, 0.3585], ["C", 0.0, 0.3333, 0.3585], ["H", 0.1667, 0.6667, 0.3356], ["H", 0.3333, 0.0, 0.3356], ["H", 0.1667, 0.1667, 0.3356], ["H", 0.3333, 0.5, 0.3356], ["H", 0.5, 0.8333, 0.3356], ["H", 0.5, 0.3333, 0.3356], ["H", 0.6667, 0.6667, 0.3356], ["H", 0.8333, 0.0, 0.3356], ["H", 0.6667, 0.1667, 0.3356], ["H", 0.8333, 0.5, 0.3356], ["H", 0.0, 0.8333, 0.3356], ["H", 0.0, 0.3333, 0.3356], ["Si", 0.9992, 0.5003, 0.0005], ["Si", 0.1663, 0.8336, 0.0002], ["Si", 0.0027, 0.0017, 0.9989], ["Si", 0.1633, 0.3352, 0.9998], ["Si", 0.3345, 0.6705, 0.0006], ["Si", 0.3348, 0.1687, 0.0001], ["Si", 0.5017, 0.5031, 0.9995], ["Si", 0.6636, 0.8355, 0.0003], ["Si", 0.5008, 0.0023, 0.0014], ["Si", 0.6688, 0.3364, 0.001], ["Si", 0.8332, 0.6758, 0.9985], ["Si", 0.8348, 0.1703, 0.0012], ["C", 0.1665, 0.6674, 0.0132], ["C", 0.334, 0.0016, 0.0136], ["C", 0.1677, 0.1696, 0.0125], ["C", 0.3329, 0.5015, 0.0124], ["C", 0.5002, 0.8362, 0.0146], ["C", 0.5003, 0.3359, 0.0133], ["C", 0.6649, 0.6699, 0.0133], ["C", 0.834, 0.0006, 0.0123], ["C", 0.6672, 0.1679, 0.014], ["C", 0.8345, 0.5063, 0.0125], ["C", 0.0018, 0.8366, 0.0136], ["C", 0.9998, 0.3352, 0.0152], ["Si", 0.1663, 0.6665, 0.0539], ["Si", 0.3334, 0.0002, 0.0541], ["Si", 0.1667, 0.167, 0.0536], ["Si", 0.333, 0.5, 0.0536], ["Si", 0.5002, 0.8337, 0.0546], ["Si", 0.4997, 0.3338, 0.0539], ["Si", 0.6663, 0.6672, 0.0538], ["Si", 0.8336, 0.9995, 0.0537], ["Si", 0.6667, 0.1666, 0.0543], ["Si", 0.8337, 0.5017, 0.0535], ["Si", 0.0002, 0.8338, 0.0538], ["Si", 0.0, 0.3337, 0.0546], ["C", 0.1667, 0.5, 0.0674], ["C", 0.3333, 0.8333, 0.0674], ["C", 0.1667, 1.0, 0.0674], ["C", 0.3333, 0.3333, 0.0674], ["C", 0.5, 0.6667, 0.0674], ["C", 0.5, 0.1667, 0.0674], ["C", 0.6667, 0.5, 0.0674], ["C", 0.8333, 0.8333, 0.0674], ["C", 0.6667, 1.0, 0.0674], ["C", 0.8333, 0.3333, 0.0674], ["C", 0.0, 0.6667, 0.0674], ["C", 0.0, 0.1667, 0.0674], ["Si", 0.1667, 0.5, 0.1081], ["Si", 0.3333, 0.8333, 0.1081], ["Si", 0.1667, 1.0, 0.1081], ["Si", 0.3333, 0.3333, 0.1081], ["Si", 0.5, 0.6667, 0.1081], ["Si", 0.5, 0.1667, 0.1081], ["Si", 0.6667, 0.5, 0.1081], ["Si", 0.8333, 0.8333, 0.1081], ["Si", 0.6667, 1.0, 0.1081], ["Si", 0.8333, 0.3333, 0.1081], ["Si", 0.0, 0.6667, 0.1081], ["Si", 0.0, 0.1667, 0.1081], ["C", 0.1667, 0.6667, 0.1216], ["C", 0.3333, 0.0, 0.1216], ["C", 0.1667, 0.1667, 0.1216], ["C", 0.3333, 0.5, 0.1216], ["C", 0.5, 0.8333, 0.1216], ["C", 0.5, 0.3333, 0.1216], ["C", 0.6667, 0.6667, 0.1216], ["C", 0.8333, 0.0, 0.1216], ["C", 0.6667, 0.1667, 0.1216], ["C", 0.8333, 0.5, 0.1216], ["C", 0.0, 0.8333, 0.1216], ["C", 0.0, 0.3333, 0.1216], ["Si", 0.1667, 0.6667, 0.1622], ["Si", 0.3333, 0.0, 0.1622], ["Si", 0.1667, 0.1667, 0.1622], ["Si", 0.3333, 0.5, 0.1622], ["Si", 0.5, 0.8333, 0.1622], ["Si", 0.5, 0.3333, 0.1622], ["Si", 0.6667, 0.6667, 0.1622], ["Si", 0.8333, 0.0, 0.1622], ["Si", 0.6667, 0.1667, 0.1622], ["Si", 0.8333, 0.5, 0.1622], ["Si", 0.0, 0.8333, 0.1622], ["Si", 0.0, 0.3333, 0.1622], ["C", 1.0, 0.5, 0.1755], ["C", 0.1667, 0.8333, 0.1755], ["C", 0.0, 0.0, 0.1755], ["C", 0.1667, 0.3333, 0.1755], ["C", 0.3333, 0.6667, 0.1755], ["C", 0.3333, 0.1667, 0.1755], ["C", 0.5, 0.5, 0.1755], ["C", 0.6667, 0.8333, 0.1755], ["C", 0.5, 1.0, 0.1755], ["C", 0.6667, 0.3333, 0.1755], ["C", 0.8333, 0.6667, 0.1755], ["C", 0.8333, 0.1667, 0.1755], ["Si", 1.0, 0.5, 0.2162], ["Si", 0.1667, 0.8333, 0.2162], ["Si", 0.0, 0.0, 0.2162], ["Si", 0.1667, 0.3333, 0.2162], ["Si", 0.3333, 0.6667, 0.2162], ["Si", 0.3333, 0.1667, 0.2162], ["Si", 0.5, 0.5, 0.2162], ["Si", 0.6667, 0.8333, 0.2162], ["Si", 0.5, 1.0, 0.2162], ["Si", 0.6667, 0.3333, 0.2162], ["Si", 0.8333, 0.6667, 0.2162], ["Si", 0.8333, 0.1667, 0.2162], ["C", 0.1667, 0.6667, 0.2297], ["C", 0.3333, 0.0, 0.2297], ["C", 0.1667, 0.1667, 0.2297], ["C", 0.3333, 0.5, 0.2297], ["C", 0.5, 0.8333, 0.2297], ["C", 0.5, 0.3333, 0.2297], ["C", 0.6667, 0.6667, 0.2297], ["C", 0.8333, 0.0, 0.2297], ["C", 0.6667, 0.1667, 0.2297], ["C", 0.8333, 0.5, 0.2297], ["C", 0.0, 0.8333, 0.2297], ["C", 0.0, 0.3333, 0.2297], ["H", 0.1667, 0.6667, 0.2527], ["H", 0.3333, 0.0, 0.2527], ["H", 0.1667, 0.1667, 0.2527], ["H", 0.3333, 0.5, 0.2527], ["H", 0.5, 0.8333, 0.2527], ["H", 0.5, 0.3333, 0.2527], ["H", 0.6667, 0.6667, 0.2527], ["H", 0.8333, 0.0, 0.2527], ["H", 0.6667, 0.1667, 0.2527], ["H", 0.8333, 0.5, 0.2527], ["H", 0.0, 0.8333, 0.2527], ["H", 0.0, 0.3333, 0.2527], ["Hf", 0.712, 0.0874, 0.8156], ["O", 0.264, 0.9379, 0.6841], ["O", 0.5815, 0.6837, 0.7847], ["O", 0.1775, 0.8324, 0.6222], ["O", 0.6592, 0.6678, 0.9175], ["Hf", 0.5505, 0.4753, 0.7232], ["Hf", 0.5219, 0.2167, 0.9371], ["O", 0.829, 0.7065, 0.9649], ["O", 0.5138, 0.5694, 0.8341], ["O", 0.014, 0.5583, 0.7086], ["O", 0.109, 0.4975, 0.8278], ["O", 0.9636, 0.2847, 0.8632], ["Si", 0.9922, 0.333, 0.9523], ["O", 0.4397, 0.7351, 0.8529], ["O", 0.5999, 0.2839, 0.7525], ["O", 0.8358, 0.9993, 0.718], ["Si", 0.7335, 0.681, 0.7809], ["O", 0.9749, 0.1168, 0.6702], ["O", 0.1921, 0.4026, 0.7777], ["O", 0.1136, 0.4516, 0.6706], ["O", 0.1456, 0.7947, 0.8067], ["O", 0.8779, 0.835, 0.7771], ["O", 0.6507, 0.3276, 0.6236], ["O", 0.3574, 0.6993, 0.9658], ["O", 0.0845, 0.7683, 0.744], ["Hf", 0.3335, 0.9842, 0.6458], ["O", 0.6897, 0.0785, 0.6847], ["O", 0.1616, 0.5935, 0.8764], ["O", 0.1375, 0.3329, 0.9648], ["O", 0.413, 0.2769, 0.704], ["O", 0.2051, 0.0758, 0.7634], ["Hf", 0.1695, 0.9763, 0.9387], ["Si", 0.9686, 0.4132, 0.691], ["Hf", 0.7076, 0.6896, 0.6504], ["O", 0.6049, 0.516, 0.6781], ["Hf", 0.0772, 0.8723, 0.7766], ["O", 0.4685, 0.3239, 0.8048], ["Si", 0.5224, 0.7171, 0.8211], ["O", 0.6883, 0.0985, 0.7422], ["O", 0.7067, 0.5643, 0.7545], ["Hf", 0.2489, 0.7303, 0.8321], ["O", 0.5086, 0.9993, 0.6239], ["Hf", 0.2852, 0.0678, 0.7158], ["O", 0.4051, 0.0141, 0.74], ["O", 0.3362, 0.1573, 0.9645], ["Hf", 0.8136, 0.1647, 0.894], ["O", 0.6437, 0.8452, 0.9638], ["O", 0.0353, 0.039, 0.623], ["Hf", 0.393, 0.3626, 0.8449], ["Hf", 0.3797, 0.5908, 0.7603], ["Hf", 0.3635, 0.6512, 0.8909], ["O", 0.5025, 0.9908, 0.9649], ["Hf", 0.2718, 0.2622, 0.7839], ["O", 0.8097, 0.9977, 0.9104], ["Si", 0.0813, 0.6151, 0.7403], ["O", 0.8352, 0.3734, 0.6701], ["O", 0.2132, 0.2419, 0.8241], ["O", 0.4978, 0.6242, 0.7245], ["O", 0.904, 0.164, 0.7975], ["Hf", 0.9978, 0.3734, 0.7934], ["O", 0.1346, 0.3265, 0.6238], ["Si", 0.1416, 0.4845, 0.6372], ["O", 0.0112, 0.4919, 0.6216], ["Si", 0.5565, 0.1129, 0.7557], ["O", 0.0004, 0.4796, 0.9656], ["Si", 0.7811, 0.1143, 0.714], ["O", 0.1697, 0.8371, 0.9652], ["O", 0.3482, 0.0504, 0.9135], ["O", 0.9685, 0.3215, 0.9187], ["O", 0.4653, 0.8295, 0.9171], ["O", 0.2423, 0.6397, 0.7429], ["Si", 0.9358, 0.9841, 0.6939], ["O", 0.345, 0.155, 0.6218], ["O", 0.5243, 0.3792, 0.9183], ["O", 0.8513, 0.189, 0.9663], ["O", 0.0113, 0.0007, 0.9633], ["O", 0.377, 0.6996, 0.802], ["O", 0.9248, 0.2788, 0.7128], ["O", 0.7909, 0.3253, 0.8089], ["O", 0.5079, 0.4929, 0.6248], ["O", 0.7587, 0.5922, 0.8063], ["Si", 0.5234, 0.5214, 0.93], ["O", 0.8321, 0.666, 0.6234], ["Hf", 0.8285, 0.8435, 0.9328], ["O", 0.2926, 0.6173, 0.6246], ["O", 0.5035, 0.1684, 0.6653], ["Si", 0.4923, 0.8415, 0.951], ["O", 0.6358, 0.1686, 0.9095], ["O", 0.5079, 0.5075, 0.9648], ["O", 0.6578, 0.8826, 0.8211], ["O", 0.3827, 0.523, 0.9178], ["O", 0.661, 0.8101, 0.6246], ["Hf", 0.6711, 0.3948, 0.7899], ["Hf", 0.4713, 0.0744, 0.8759], ["O", 0.4038, 0.4068, 0.7551], ["O", 0.8441, 0.8314, 0.6772], ["O", 0.2501, 0.2423, 0.6604], ["Hf", 0.4647, 0.3277, 0.6566], ["O", 0.6638, 0.324, 0.9666], ["O", 0.3232, 0.9014, 0.8569], ["O", 0.2618, 0.4318, 0.8671], ["O", 0.4595, 0.2378, 0.8625], ["O", 0.0049, 0.8742, 0.9137], ["O", 0.8272, 0.1703, 0.6225], ["Hf", 0.6971, 0.1922, 0.6508], ["O", 0.5559, 0.0743, 0.7897], ["Si", 0.1122, 0.4331, 0.8603], ["Si", 0.0953, 0.1732, 0.6457], ["O", 0.9749, 0.4976, 0.7642], ["O", 0.0806, 0.0117, 0.7091], ["O", 0.6634, 0.1016, 0.8579]]}, "definitions": "The barrier for holes is the channel's valence edge less the insulator's, and that for electrons is the insulator's conduction edge less the channel's. By our own rule, the glass's valence edge passes over one filled level for every 20 anions, which in oxides usually puts it 0.2 to 0.7 eV under the highest, and with nitrogen can put it further. Its conduction edge passes over up to as many empty levels that are spread over fewer than ten atoms.", "notes_on_the_results": {"known_limit": "Against 12 measured cases on GaN and SiC, ten of this method's conduction edges were within about 0.8 eV, as often high as low. MgO's was about 3 eV too low, and that of an oxide of Al and Ti 1.5 eV too high. So a change in the barrier for electrons between insulators was no better than predicting none. "}, "run_times": ["r²SCAN and HSE06 on the channel's crystal (8 atoms): 8 s on 16 vCPUs (Intel Xeon).", "melt, quench and vibrations of the glass with PET-MAD, 6 runs (105 atoms): 1,187 to 1,259 s each on 4 vCPUs (Intel Xeon).", "r²SCAN relaxation of the glass in the DFT code, 6 runs (105 atoms): 178 to 429 s each on 16 vCPUs (AMD EPYC, Intel Xeon).", "levels of the glass in the DFT code, once with HSE06 and twice with dielectric-dependent PBE0, 6 runs (105 atoms): 356 to 573 s each on 16 vCPUs (AMD EPYC, Intel Xeon).", "melt and quench of the insulator on the channel with PET-MAD, 10 runs (279 atoms): 762 to 1,718 s each on 16 vCPUs (AMD EPYC, Intel Xeon).", "r²SCAN relaxation of the stack in the DFT code, 10 runs (375 atoms): 194 to 425 s each on 16 vCPUs (AMD EPYC, Intel Xeon)."]}